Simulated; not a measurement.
{"formula": "LiCa3OsO6", "space_group": "R-3c", "property": "dielectric response", "method": {"name": "r²SCAN finite displacements for the vibrations and the Born charges, by forces and Berry phases, and HSE06 perturbation theory for the electronic permittivity, at 0 K, in its magnetic order", "program": "dft", "known_error": "In our tests of this method on magnetic insulators in which HSE06 gave a value, most of them with a U, the electronic permittivity was typically 5% from the measured one (12 crystals, whose mean errors reached 10%), and the static one typically 7% (15, many measured at room temperature, whose mean errors reached 21%), but no tested crystal had a moment on a 4d or 5d metal."}, "notes": ["Perturbation theory here doesn't take r²SCAN with spin, so the electronic permittivity is HSE06's, on the same structure.", "The indices and the reflectance, at normal incidence, hold well below the gap and above the vibrations, and the polarisability is by Clausius and Mossotti's relation.", "Tensors have x along a and y in the plane of a and b, and a Born tensor is that of the atom at its site's listed position, with a row for each direction of the field.", "The listed frequencies are harmonic, at Γ and transverse, with each degenerate set given once. Stability away from Γ wasn't calculated.", "The values leave out spin–orbit coupling.", "The remaining notes are on the crystal's structure and ground state.", "With spin–orbit coupling a gap in r²SCAN is usually too narrow, so it needn't be nearer the real one than the gap without.", "The magnetic orders were compared without spin–orbit coupling, which is strong on Os, and can change which is lowest.", "r²SCAN can choose the wrong magnetic order, or give one to a crystal that really has none."], "caution": "Some of these results are doubtful; see the notes after them.", "structure": {"cell": {"a": 9.254, "c": 10.748}, "sites": [["Li", "6a", 0, 0, 0.25], ["Ca", "18e", 0.3542, 0, 0.25], ["Os", "6b", 0, 0, 0], ["O", "36f", 0.0288, 0.1847, 0.3937]], "relaxed_in": "r²SCAN", "starting_structure": "a measured one from the Crystallography Open Database"}, "values": {"static_permittivity": 15.0, "electronic_permittivity": 4.16, "ionic_permittivity": 10.8, "refractive_index": 2.04, "principal_refractive_indices": [2.038, 2.038, 2.039], "birefringence": 0.0, "reflectance_below_the_gap": 0.117, "electronic_polarisability_Å3_per_formula_unit": 16.3, "static_permittivity_tensor": [[15.7, 0, 0], [0, 15.7, 0], [0, 0, 13.5]], "electronic_permittivity_tensor": [[4.15, 0, 0], [0, 4.15, 0], [0, 0, 4.16]], "born_charges_e": [{"site": "Li", "mean": 0.99, "tensor": [[0.66, 0, 0], [0, 0.66, 0], [0, 0, 1.64]]}, {"site": "Ca", "mean": 2.59, "tensor": [[2.61, 0, 0], [0, 2.81, 0.45], [0, 0.37, 2.35]]}, {"site": "Os", "mean": 5.12, "tensor": [[5.13, 0.13, 0], [-0.13, 5.13, 0], [0, 0, 5.09]]}, {"site": "O", "mean": -2.31, "tensor": [[-1.87, 0.6, -0.4], [0.43, -2.77, 0.92], [-0.43, 0.96, -2.3]]}], "infrared_active_frequencies_cm-1": [125, 142, 165, 169, 207, 234, 261, 261, 281, 295, 329, 353, 396, 425, 550, 551, 607], "permittivity_that_each_adds": [0.07, 0.08, 0.01, 1.44, 0.12, 2.63, 0.86, 0.13, 0.29, 2.01, 0.95, 0.1, 0.35, 0.1, 0.68, 0.37, 0.61], "other_optical_frequencies_cm-1": [131, 157, 168, 174, 178, 181, 190, 219, 228, 235, 240, 266, 306, 319, 323, 356, 401, 405, 415, 426, 606, 631, 666, 720, 744], "highest_polar_longitudinal_frequency_cm-1": 734}, "ground_state": {"method": "r²SCAN", "program": "dft", "energy_above_hull_meV_per_atom": 0, "magnetic_order": "antiferromagnetic"}, "notes_on_the_results": {"notes": ["Of the 10.8 that the ions add to the mean permittivity, 2.63 comes from the vibration at 234 cm⁻¹ (kinetic energy 48% Ca, 28% O and 19% Li), 2.01 from that at 295 cm⁻¹ (65% O and 25% Li) and 1.44 from that at 169 cm⁻¹ (44% Li, 27% Ca and 19% Os). The polar vibrations' mean frequency, weighted by what each adds and taken over inverse squares, is 255 cm⁻¹.", "The lowest optical vibration's kinetic energy is 74% Os, 15% O and 10% Ca, and the highest one's 100% O.", "Where the gap without exact exchange is narrow or closed, as it is here, HSE06's electronic permittivity can be far off.", "The structure's symmetry forbids piezoelectricity.", "For comparison, the crystal was relaxed again and calculated wholly in PBEsol, with a U of 2.5 eV on Os. Its volume there is 1.6% smaller. Its gap on the k-mesh is then 1.43 eV. That gives a mean electronic permittivity of 5.42 and a static one of 16.7, with the lowest vibration at 124 cm⁻¹. That relaxation, and any run in PBEsol with phonons or Berry phases, count in this record's times, but not in its values.", "The remaining notes are on the crystal's structure and ground state.", "Without a U, the gap in r²SCAN of a compound with moments on an open d shell can be several times too narrow."]}, "run_times": {"this_property": ["r²SCAN finite-difference Γ-point phonons with their ground state (22 atoms, 108 k-points, spin-polarised): 4.9 min on 16 vCPUs (AMD EPYC).", "r²SCAN single point with Berry-phase polarisation, 13 runs (22 atoms, 6×6×6 k-mesh, spin-polarised): 13 to 71 s each on 16 vCPUs (AMD EPYC), summing to 10 min.", "HSE06 single point (22 atoms, 32 k-points, spin-polarised): 36 s on 16 vCPUs (AMD EPYC).", "HSE06 DFPT permittivity and Born charges with their ground state (22 atoms, 32 k-points, further k-points of its own for the field's response, spin-polarised): 3.8 min on 32 vCPUs (AMD EPYC).", "PBEsol+U single point (22 atoms, 54 k-points, spin-polarised): 13 s on 4 vCPUs (AMD EPYC).", "PBEsol+U single point (22 atoms, 175 k-points, spin-polarised): 11 s on 16 vCPUs (AMD EPYC).", "PBEsol+U relaxation (22 atoms, 54 k-points, spin-polarised, 6 steps): 11 s on 16 vCPUs (AMD EPYC).", "PBEsol+U single point with band energies, 2 runs (22 atoms, 175 k-points, spin-polarised): 12 s (bands at 14 k-points) and 17 s (bands at 47 k-points) on 16 vCPUs (AMD EPYC).", "PBEsol+U DFPT Γ-point phonons, permittivity and Born charges with their ground state (22 atoms, 108 k-points, further k-points of its own for the field's response, spin-polarised): 2.1 min on 16 vCPUs (AMD EPYC).", "Together these used 7.1 vCPU-hours."]}}